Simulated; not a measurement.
{"formula": "BeTe", "space_group": "F-43m", "property": "relaxed structure and ground state", "method": {"name": "optB86b-vdW", "program": "VASP 6.6.1", "in_general": "The crystal is relaxed with density functional theory in VASP, a plane-wave PAW code, using optB86b-vdW, a nonlocal van der Waals functional, with spin. DFT starts from a learned potential's guess (PET-MAD or PET-OMat) where that lies near the starting structure, and from the starting structure too where the guess goes far. A few collinear magnetic orders are tried wherever a moment survives, and the relaxation keeps the starting symmetry unless such an order lowers it. All this is at 0 K, for perfectly ordered crystals, without zero-point energy, spin–orbit coupling or a Hubbard U. VASP gives the energies, forces and stresses, and our own optimiser moves the atoms and the cell, with the stress corrected for the finite cutoff.", "caveats": ["Spin–orbit coupling, which is left out, may narrow this gap. In our tests on 257 tellurides, pooled over methods from PBE and r²SCAN to hybrids and G₀W₀, it took 0.2 eV off the gap in the median, and up to 0.6."]}, "structure": {"cell": {"a": 5.651}, "sites": [["Be", "4a", 0, 0, 0], ["Te", "4c", 0.25, 0.25, 0.25]], "relaxed_in": "optB86b-vdW", "starting_structure": "a calculated one from the Materials Project", "before_relaxation": {"space_group": "F-43m", "cell": {"a": 5.663}, "sites": [["Be", "4a", 0, 0, 0], ["Te", "4c", 0.25, 0.25, 0.25]]}}, "values": {"volume_Å3_per_atom": 22.55, "density_g_per_cm3": 5.03, "formation_energy_eV_per_atom": -0.377, "band_gap_eV": 2.01, "least_direct_gap_eV": 3.65, "magnetic_order": "none"}, "notes_on_the_results": {"notes": ["Relaxed BeTe: space group F-43m, 2 atoms in the primitive cell, 22.55 Å³ per atom, 5.03 g/cm³", "Neighbours: Be has 4 Te at 2.45 Å [BeTe₄ tetrahedron]. Te has 4 Be at 2.45 Å. The shortest Be–Be distance is 4.00 Å.", "Formation energy: −0.377 eV per atom, from hcp Be (space group P6_3/mmc) and trigonal Te (space group P3_121).", "Magnetism: no moments survive from a start with parallel spins.", "Band gap (optB86b-vdW): 2.01 eV, indirect, from Γ to X. The least direct gap is 3.65 eV, at Γ. Spin–orbit coupling, which is left out, may narrow this gap. In our tests on 257 tellurides, pooled over methods from PBE and r²SCAN to hybrids and G₀W₀, it took 0.2 eV off the gap in the median, and up to 0.6."]}, "run_times": {"this_calculation": ["VASP, optB86b-vdW single point, 2 runs (2 atoms): 7 s (432 k-points) and 10 s (5×5×5 k-mesh, spin-polarised, light settings) on 16 vCPUs (AMD EPYC).", "The learned potential PET-OMat, finite-difference Hessian to precondition DFT's relaxation (2 atoms): 14 s on 4 vCPUs (AMD EPYC).", "VASP, optB86b-vdW relaxation (2 atoms, 5×5×5 k-mesh, 2 steps): 11 s on 16 vCPUs (Intel Xeon).", "VASP, optB86b-vdW single point with band energies (2 atoms, 6×6×6 k-mesh, bands at 79 k-points): 13 s on 16 vCPUs (AMD EPYC).", "Together these used 12 vCPU-minutes."]}}